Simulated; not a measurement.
{"formula": "Cd4SeF6", "space_group": "R-3m", "property": "relaxed structure and formation energy", "method": {"name": "r²SCAN", "program": "dft", "known_error": "On oxides and halides in our tests, it missed measured formation enthalpies by 0.07 eV per atom and volumes by 1% on average. Its competing phases and elements may have used any of our builds. Put on one zero, their energies agreed within 0.13 meV per atom in nine of ten, but about one magnetic run in fifty ended in another state."}, "notes": ["A learned potential took the relaxation's first steps, and DFT finished it. No distortion of lower symmetry was looked for, except any that an order of spins or orbitals brings, so the crystal may be unstable against one.", "The hull is built from a list of measured and predicted phases of these elements, in the same method. Most of those were relaxed by a learned potential and then loosely by DFT, which in a few left the potential's cell as it was.", "A label such as Cd1 counts that element's sites, in the structure's order.", "The formation energy is relative to hcp Cd, trigonal Se and F₂ molecules."], "caution": "Some of these results are doubtful; see the notes after them.", "structure": {"cell": {"a": 3.891, "c": 37.386}, "sites": [["Cd", "6c", 0, 0, 0.2071], ["Cd", "6c", 0, 0, 0.3773], ["Se", "3a", 0, 0, 0], ["F", "6c", 0, 0, 0.1459], ["F", "6c", 0, 0, 0.2677], ["F", "6c", 0, 0, 0.4389]], "relaxed_in": "r²SCAN", "before_relaxation": {"source": "a calculated one from the Alexandria database", "space_group": "R-3m", "cell": {"a": 3.958, "c": 37.97}, "sites": [["Cd", "6c", 0, 0, 0.2073], ["Cd", "6c", 0, 0, 0.3767], ["Se", "3a", 0, 0, 0], ["F", "6c", 0, 0, 0.146], ["F", "6c", 0, 0, 0.2682], ["F", "6c", 0, 0, 0.4386]]}}, "values": {"formation_energy_eV_per_atom": -2.147, "energy_above_hull_meV_per_atom": 34, "cohesive_energy_eV_per_atom": 3.24, "band_gap_eV": 0.69, "gap_is_direct": true, "least_direct_gap_eV": 0.69, "density_g_per_cm3": 6.53, "volume_Å3_per_atom": 14.86, "magnetic_order": "none", "dimensions_of_bonding": 3, "is_polar": false, "nearest_neighbours_Å": {"Cd–F": 2.27, "Cd–Se": 2.78}, "neighbours": {"Cd1": "8 F at 2.27 to 2.37 Å [CdF₈ cube]", "Cd2": "4 F (1 at 2.31 and 3 at 2.39 Å) and 3 Se at 2.78 Å", "Se": "6 Cd at 2.78 Å", "F1": "4 Cd (1 at 2.29 and 3 at 2.36 Å)", "F2": "4 Cd (1 at 2.27 and 3 at 2.39 Å)", "F3": "4 Cd (1 at 2.31 and 3 at 2.37 Å)"}, "shortest_distances_of_other_pairs_Å": {"Cd–Cd": 3.77}, "lowest_mixture_of_other_formulas": [{"formula": "CdF2", "space_group": "Fm-3m", "share_of_atoms": 0.818, "formation_energy_eV_per_atom": -2.495, "structure_is_from": "the Materials Project"}, {"formula": "CdSe", "space_group": "P6_3mc", "share_of_atoms": 0.182, "formation_energy_eV_per_atom": -0.765, "structure_is_from": "the Materials Project"}], "energy_above_that_mixture_meV_per_atom": 34}, "notes_on_the_results": {"notes": ["With a gap as narrow as this crystal's, r²SCAN can put the wrong valley lowest, as it does in Ge.", "Through its 8 F, Cd1 shares edges with 12 Cd. Through its 3 Se and 4 F, Cd2 shares edges with 12 Cd, and corners with 3 Cd.", "Learned potentials relaxed some other structures of this formula and put them higher, and DFT didn't calculate them, so one may still be lower. The nearest is in space group P4_2/nmc, and is estimated to lie about 10 meV per atom higher.", "The relaxed crystal is itself among the listed phases, one built by analogy.", "No moments survive from a start with parallel spins.", "The band gap is direct, at Γ. The valence bands are as high at the zone-boundary point k = (0, 0, 1.5), to within 0.01 eV. Here k is in the reciprocal axes of the conventional cell.", "At its size, the gap in r²SCAN is typically 20 to 40% too narrow, by our tests, and can be under half the real one."]}, "run_times": {"relaxation_and_ground_state": ["The learned potential PET-MAD, first guess at the structure, which DFT may not use (11 atoms): 7 s on 4 vCPUs (AMD EPYC).", "r²SCAN single point, 3 runs (11 atoms): from 11 s (100 k-points, spin-polarised) to 19 s (256 k-points) on 4 vCPUs (Intel Xeon), summing to 43 s.", "r²SCAN relaxation (11 atoms, 128 k-points, 6 steps): 18 s on 4 vCPUs (Intel Xeon).", "r²SCAN single point with band energies, 2 runs (11 atoms, 128 k-points): 9 s (bands at 6 k-points) and 19 s (bands at 88 k-points) on 4 vCPUs (Intel Xeon).", "Together these used 6.4 vCPU-minutes."]}}